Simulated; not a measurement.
{"formula": "Eu2ScMoO6", "space_group": "P2_1/c", "property": "plasma frequency and Fermi velocity", "method": {"name": "r²SCAN+U (U = 2.7 eV on Mo)", "program": "The DFT code and BoltzTraP2 26.3.1", "known_error": "In our tests on 28 metals, its plasma frequencies missed the measured ones by 13% in the median and were mostly too high, most of all in the magnets Fe and FeSn, at 1.7 and 2.6 times the measured."}, "notes": ["BoltzTraP2 interpolated the bands from 603 irreducible k-points. The sums over the Fermi surface are at 300 K, without spin–orbit coupling. The plasma frequency is Drude's, unscreened. All electrons are taken to have one mean free path λ, which isn't calculated. Correlations that make electrons heavier are left out.", "These figures depend on the U, and this method can leave a real Mott insulator metallic.", "These are the figures of the magnetic order that is given, and can change much with that order.", "The remaining notes are on the crystal's structure and ground state.", "r²SCAN can make the volume of a compound of divalent Eu 5% too small. It also binds trivalent Eu too weakly, by about 0.6 eV for each Eu atom beyond its usual error, in our test against measurement.", "r²SCAN+U can choose the wrong magnetic order, or give one to a crystal that really has none."], "caution": "Some of these results are doubtful; see the notes after them.", "structure": {"cell": {"a": 5.594, "b": 5.757, "c": 9.674, "beta": 125.02}, "sites": [["Eu", "4e", 0.2614, 0.0471, 0.7513], ["Sc", "2a", 0, 0, 0], ["Mo", "2d", 0.5, 0, 0.5], ["O", "4e", 0.1636, 0.03, 0.2556], ["O", "4e", 0.2549, 0.6976, 0.0461], ["O", "4e", 0.3468, 0.2016, 0.049]], "relaxed_in": "r²SCAN+U (U = 2.7 eV on Mo)", "starting_structure": "a guess, made by putting other elements into another crystal's structure, and relaxing or resizing it with learned potentials"}, "values": {"plasma_frequency_eV": 0.31, "rms_fermi_velocity_1e5_m_per_s": 0.19, "resistivity_times_mean_free_path_1e-16_ohm_m2": 112, "lowest_plasma_frequency_eV": 0.27, "highest_plasma_frequency_eV": 0.37, "resistivity_times_mean_free_path_along_best_axis_1e-16_ohm_m2": 79.2, "resistivity_times_mean_free_path_along_worst_axis_1e-16_ohm_m2": 146, "spin_polarisation_of_current_percent": 100}, "ground_state": {"method": "r²SCAN+U", "program": "dft", "energy_above_hull_meV_per_atom": 0, "magnetic_order": "ferromagnetic", "kind_of_order_is_decided_in_this_method": false}, "notes_on_the_results": {"notes": ["The plasma frequency is 0.37 eV at 15° from a and 0.27 across that direction, with a root mean square of 0.31.", "The resistivity times λ is 79.2 × 10⁻¹⁶ Ω m² at 12° from a, 137 at 12° from the normal to the ab plane and 146 along b, with a harmonic mean of 112.", "The mean plasma frequency is 0.31 eV for the majority spin and 0.00 eV for the minority spin, which add in squares. In these sums the two spins have 1.22 and 0.00 states per eV and atom. With one relaxation time, the current's spin polarisation is 100%, in favour of the majority spin.", "r²SCAN+U puts europium's filled 4f states too high, so the real crystal may be a semiconductor, with no Fermi surface.", "The remaining notes are on the crystal's structure and ground state.", "One compound that might be among its lowest competing phases, Eu₄Mo₄O₁₁ (from the Materials Project, space group Pbam, with 76 atoms in its primitive cell), went uncalculated, so the energy above the hull may be too low.", "Its Eu has a moment of about 6 μB, which marks it as trivalent, or nearly so. The real trivalent ion has no moment in its ground state, since its orbital moment, which is left out here, cancels its spin. r²SCAN+U also puts its one empty majority-spin 4f level at or just above the Fermi level, which closes any real gap or makes it far too narrow.", "The magnetic order is undecided, since the lowest states are too close to rank with confidence.", "r²SCAN puts europium's filled 4f states too high, which often closes a gap, and then makes its magnetic order unreliable. In that functional the crystal's electrons nearly fill whole bands, so the real one may well be a semiconductor."]}, "run_times": {"this_property": ["r²SCAN+U single point with band energies, 6 runs (20 atoms, 360 k-points, spin-polarised): from 65 s (bands at 88 k-points) to 2.4 min (bands at 302 k-points) on 16 vCPUs, summing to 11 min.", "BoltzTraP2, band interpolation and Boltzmann transport, 3 runs (20 atoms, 12 bands): from 4 s (88 irreducible k-points) to 4 s (603 irreducible k-points) on 4 vCPUs (AMD EPYC), summing to 12 s.", "Together these used 2.9 vCPU-hours."]}}